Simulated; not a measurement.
{"formula": "LiClO4", "space_group": "Pnma", "property": "relaxed structure and ground state", "method": {"name": "PBEsol", "program": "VASP 6.6.1", "in_general": "The crystal is relaxed with density functional theory in VASP, a plane-wave PAW code, using PBEsol, a GGA functional, with spin. DFT starts from a learned potential's guess (PET-MAD or PET-OMat) where that lies near the starting structure, and from the starting structure too where the guess goes far. A few collinear magnetic orders are tried wherever a moment survives, and the relaxation keeps the starting symmetry unless such an order lowers it. All this is at 0 K, for perfectly ordered crystals, without zero-point energy, spin–orbit coupling, a Hubbard U or long-range dispersion forces. VASP gives the energies, forces and stresses, and our own optimiser moves the atoms and the cell, with the stress corrected for the finite cutoff."}, "structure": {"cell": {"a": 8.656, "b": 6.859, "c": 4.864}, "sites": [["Li", "4a", 0, 0, 0], ["Cl", "4c", 0.1822, 0.25, 0.4627], ["O", "4c", 0.1282, 0.25, 0.7458], ["O", "4c", 0.3518, 0.25, 0.4567], ["O", "8d", 0.1286, 0.0754, 0.3251]], "relaxed_in": "PBEsol", "starting_structure": "a measured one from the Crystallography Open Database", "before_relaxation": {"space_group": "Pnma", "cell": {"a": 8.657, "b": 6.913, "c": 4.832}, "sites": [["Li", "4a", 0, 0, 0], ["Cl", "4c", 0.1826, 0.25, 0.4581], ["O", "4c", 0.129, 0.25, 0.7395], ["O", "4c", 0.3499, 0.25, 0.4533], ["O", "8d", 0.1291, 0.0793, 0.3211]]}}, "values": {"volume_Å3_per_atom": 12.03, "density_g_per_cm3": 2.45, "formation_energy_eV_per_atom": -0.662, "band_gap_eV": 5.94, "least_direct_gap_eV": 5.97, "magnetic_order": "none"}, "measured": ["Measured at an unlisted temperature: a = 8.657 Å, b = 6.913 Å and c = 4.832 Å (Wickleder, Zeitschrift für anorganische und allgemeine Chemie 629, 1466, 2003; COD 1536552). The relaxed volume is 0.1% smaller. In the measured cell, the relaxed fractional coordinates put every atom within 0.04 Å of its measured place."], "notes_on_the_results": {"notes": ["Relaxed LiClO₄: space group Pnma, 24 atoms in the primitive cell, 12.03 Å³ per atom, 2.45 g/cm³", "Neighbours: Li has 6 O (2 at 2.00, 2 at 2.15 and 2 at 2.39 Å) [LiO₆ octahedron, uneven bonds, angles 76 to 104°]. Cl has 4 O (3 at 1.45 and 1 at 1.47 Å). O1 has 1 Cl at 1.45 Å and 2 Li at 2.39 Å. O2 has 1 Cl at 1.47 Å and 2 Li at 2.15 Å. O3 has 1 Cl at 1.45 Å and 1 Li at 2.00 Å. The shortest Li–Li distance is 3.43 Å.", "Formation energy: −0.662 eV per atom, from bcc Li (space group Im-3m), Cl₂ molecules and O₂ molecules.", "Magnetism: no moments survive from a start with parallel spins.", "Band gap (PBEsol): 5.94 eV, indirect, from the zone-boundary point k = (0, 0.5, 0) to Γ. The least direct gap is 5.97 eV, at Γ. Here k is in the reciprocal axes of the conventional cell."]}, "run_times": {"this_calculation": ["The learned potential PET-MAD, first guess at the structure, which DFT may not use (24 atoms): 15 s on 4 vCPUs (AMD EPYC).", "VASP, PBEsol single point, 2 runs (24 atoms): 55 s (24 k-points, spin-polarised, light settings) and 64 s (72 k-points) on 32 vCPUs.", "The learned potential PET-OMat, finite-difference Hessian to precondition DFT's relaxation (24 atoms): 8 s on 4 vCPUs (Intel Xeon).", "VASP, PBEsol relaxation (24 atoms, 24 k-points, 4 steps): 1.7 min on 32 vCPUs (AMD EPYC).", "VASP, PBEsol single point with band energies (24 atoms, 36 k-points, bands at 85 k-points): 1.9 min on 32 vCPUs (Intel Xeon).", "Together these used 3.0 vCPU-hours."]}}